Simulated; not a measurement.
{"film": "amorphous In–Ga–Zn oxide (In:Ga:Zn = 2:1:2)", "defect": "one H in an oxygen vacancy", "method": "Plane-wave PAW DFT in VASP 6.6.1, with the potentials In_d, Ga_d_GW, Zn, O and H, at 450 eV, in a periodic amorphous cell of about 72 metal atoms, made self-consistent at the one k-point (¼, ¼, ¼). Each run begins with a rough one in PBEsol, which in a charged cell gives a BRMIX warning, as it starts from neutral atoms. Every run is a single point at a structure that r²SCAN relaxed in our DFT code, in a cell that a learned potential had quenched. A defect's structure is a minimum from a search about one site. It needn't be the lowest there, nor its charge the stable one. The cell has one defect for about 100 O, and a uniform background cancels any charge. Its O are matched to the perfect film's by the least movement, which also names any vacant site, and a distance from the defect is from the nearest of that site and its H. r²SCAN and LAK are meta-GGAs, and HSE06 is a screened hybrid. A quadrupole coupling, as NMR sees it, is C_Q = eQV_zz/h, where V_zz is the largest principal value in size of the electric field gradient at the nucleus, with the atoms at rest and no spin. η is that tensor's asymmetry, from 0 to 1, and near 1 the sign of C_Q means little. Q is 2.85783 for ²H, −25.58 for ¹⁷O, 772 for ¹¹⁵In, 107 for ⁷¹Ga and 122 for ⁶⁷Zn, in mb (Pyykkö, Mol. Phys. 116, 1328, 2018), the last good to 8%. The cores are frozen, so their polarisation is left out. The atoms described are any H, any hydroxyl's O, the nearest metal to any H on metal and, where electrons are trapped, the nearby metal or pair of metals whose spheres gain most s electrons in r²SCAN. Beside an H, those must also match the metals that hold the electrons in our DFT code. If that leaves no O or no metal, the most changed one is added, which is that within 4 Å whose 1s level the defect moves most, up or down. In, Ga and Zn count as bonded to O within 2.65, 2.35 and 2.5 Å, and to H within 2.45, 2.2 and 2.25, and H to O within 1.3.", "film's_making": "The film is modelled by 7 cubic, periodic and stoichiometric cells of 161 atoms, with no surface and no hydrogen of their own. A learned potential cooled each from a melt, at 10 K/ps from 1,900 to 700 K, at no pressure. 1 more of this film's cells was dropped for beginning to crystallise. r²SCAN relaxed the cells to zero pressure, though a cube keeps a shear stress of about 1 GPa, and aged them: it put a vacancy (neutral, and +2) or a proton at each O, or a hydride beside each metal atom, relaxed, undid that and relaxed again, and kept any form that was over 0.04 eV lower with no O–O or metal–metal bond. A wider search can still find lower ones. A sputtered or ALD film isn't made so, and its structure may differ.", "known_errors": "Against PySCF's r²SCAN with all electrons in 11 small molecules, the gradients at In, Ga and Zn were on average 10 to 12% too small with the usual potentials, and 2 to 4% with semicore ones, which free the next s and p shells. With either they were about 4% too small at O, and 3% too large at H. In four cells of amorphous InGaZnO₄, semicore potentials raised In's by 10%, Ga's by 9% and Zn's by 4%. No value here is corrected for that. In five defects' cells with the usual potentials, a cutoff of 600 eV or four k-points moved an element's in r²SCAN by under 1% on average. No larger cell was tried, and no second code has repeated a film.", "lab_check": "Against seven measured couplings of Zn, Ga and O in crystalline oxides and hydroxides, r²SCAN's median miss was 20%, which misses our bar of 15%, LAK's 20% and HSE06's 18%. r²SCAN's were 20 to 26% too small at three Ga, 43% at the one Zn, and up to 17% too large at three O. With semicore potentials, which we tried afterwards, its median miss was 18%. We found none at In or H, or in a film.", "series": "Quadrupole couplings: single H atoms in oxygen vacancies in amorphous In–Ga–Zn oxide (In:Ga:Zn = 2:1:2)", "cell": {"name": "cell 7, site 71", "atoms_with_no_defect": "In28 Ga14 Zn28 O91", "side_Å": 12.69, "film's_density_g/cm³": 6.03}, "charge": "−1", "hydrogen_is": "H on metal", "metals_about_the_vacant_site_in_the_perfect_film": "In2Ga", "atoms_within_4_Å_of_the_defect_or_described_below,_by_their_numbers_in_this_cell,_xyz_in_Å": "the vacant site: -0.03 1.23 1.20; H 160: 0.00 0.00 0.00; Ga 37: -1.33 0.38 1.26; In 26: -0.16 2.84 1.39; Ga 38: 1.11 -0.86 -0.97; Zn 50: -1.43 0.18 -1.80; O 96: -0.34 -0.71 2.53; O 134: -0.49 -1.59 -1.80; O 86: -2.39 1.14 -0.25; O 152: 2.08 -1.66 0.40; O 80: 2.45 0.64 -0.99; O 110: -2.44 -1.17 0.78; O 143: -0.27 1.63 -2.30; In 6: 1.46 0.13 3.35; O 87: -2.49 1.13 2.83; O 76: 2.86 0.96 2.18; O 132: 1.34 3.74 0.02; O 103: 0.87 4.07 2.78; In 4: -1.69 -2.90 -0.34; O 109: -2.13 4.02 1.44; In 17: 1.07 -2.79 1.93; Zn 49: 2.44 2.54 -1.06; O 127: 2.05 -1.46 -2.57; O 159: 0.24 -3.65 0.17; In 27: 3.61 -0.31 0.64; In 25: -1.61 -0.12 4.28; O 149: 0.35 0.88 4.93; Zn 67: -2.57 3.21 3.18; In 19: -3.04 3.23 -0.30", "about_this_form": ["In r²SCAN this form's highest filled level lies over the conduction edge or within 0.3 eV of it, so in a larger cell the band may take its electrons.", "Its H is bonded as at charge +1, and metals nearby trap the two further electrons. Except in Ga-rich films with no In, such forms nearly always lie over their site's form at +1 in HSE06, even with the Fermi level at the conduction edge."], "nuclei": [{"nucleus": "²H of atom 160", "is": "an H on metal", "neighbours_(and_how_many_O_each_metal_has)": "Ga at 1.71 Å (4 O), Ga at 1.87 Å (4 O); nearest O at 2.45 and 2.65 Å", "C_Q_MHz": {"r²SCAN": 0.068, "LAK": 0.071, "HSE06": 0.072}, "η": {"r²SCAN": 0.09, "LAK": 0.09, "HSE06": 0.09}}, {"nucleus": "¹⁷O of atom 149", "is": "the most changed O within 4 Å", "neighbours_(and_how_many_O_each_metal_has)": "Zn at 2.01 Å (4 O), In at 2.07 Å (4 O), In at 2.23 Å (6 O), In at 2.30 Å (6 O)", "from_the_defect_Å": 3.77, "in_the_perfect_film": "Zn at 2.07 Å (5 O), In at 2.19 Å (6 O), In at 2.21 Å (6 O), In at 2.22 Å (6 O)", "moved_from_there_Å": 0.43, "in_the_perfect_film_in_r²SCAN": {"C_Q_MHz": -1.87, "η": 0.48}, "C_Q_MHz": {"r²SCAN": 2.11, "LAK": 1.97, "HSE06": 2.19}, "η": {"r²SCAN": 0.52, "LAK": 0.51, "HSE06": 0.53}}, {"nucleus": "⁷¹Ga of atom 38", "is": "the nearest metal to an H on metal", "neighbours": "O at 1.86, 1.94, 1.95 and 2.01 Å; H at 1.71 Å; nearest metal Zn at 2.87 Å", "from_the_defect_Å": 1.71, "in_the_perfect_film": "O at 1.79, 1.85, 1.90 and 1.94 Å; nearest metal Zn at 2.84 Å", "moved_from_there_Å": 0.1, "in_the_perfect_film_in_r²SCAN": {"C_Q_MHz": 33.0, "η": 0.47}, "C_Q_MHz": {"r²SCAN": 19.8, "LAK": 19.8, "HSE06": 20.2}, "η": {"r²SCAN": 0.16, "LAK": 0.14, "HSE06": 0.19}}, {"nucleus": "¹¹⁵In of atom 26", "is": "a metal with a share of the trapped electrons", "neighbours": "O at 2.12, 2.22 and 2.29 Å; nearest metal Ga at 2.73 Å", "from_the_defect_Å": 1.62, "in_the_perfect_film": "O at 2.04, 2.05, 2.10 and 2.15 Å; nearest metal Ga at 2.92 Å", "moved_from_there_Å": 0.6, "s_electrons_gained_in_r²SCAN": 0.24, "in_the_perfect_film_in_r²SCAN": {"C_Q_MHz": 260, "η": 0.76}, "C_Q_MHz": {"r²SCAN": -394, "LAK": -408, "HSE06": -415}, "η": {"r²SCAN": 0.24, "LAK": 0.21, "HSE06": 0.24}}], "other_atoms_within_4_Å": {"columns": "the atom (and its neighbours), its distance from the defect in Å, C_Q in MHz in the perfect film in r²SCAN, the same here in r²SCAN, LAK and HSE06, and η here in r²SCAN", "rows": ["Ga 37 (4 O and 1 H, was 5 O) 1.56 16.7 14.8 15.3 15.5 0.56", "Zn 50 (4 O) 2.31 -7.0 -12.6 -12.8 -12.9 0.62", "O 96 (In3Ga) 2.37 -2.86 -1.21 -1.10 -1.29 0.45", "O 134 (In2GaZn, was InGaZn) 2.45 4.18 1.09 1.03 1.22 0.33", "O 86 (In2GaZn, was InGaZn) 2.66 3.11 1.14 1.09 1.10 0.58", "O 152 (In2Ga, was In3Ga) 2.69 3.76 4.15 3.80 4.45 0.44", "O 80 (InGaZn2) 2.72 2.22 -1.83 -1.72 -1.90 0.78", "O 110 (In3Ga) 2.81 1.03 1.75 1.64 1.87 0.13", "O 143 (InZn2) 2.83 -2.95 -3.20 -2.98 -3.41 0.75", "In 6 (4 O, was 6 O) 2.84 237 310 306 325 0.45", "O 87 (InGaZn2) 2.95 3.25 3.57 3.38 3.70 0.24", "O 76 (In3) 3.06 4.73 4.62 4.24 4.93 0.32", "O 132 (InGaZn2) 3.09 2.38 -1.62 -1.52 -1.75 0.93", "O 103 (In3Ga) 3.36 2.19 3.16 2.95 3.28 0.37", "In 4 (5 O) 3.38 187 -261 -258 -275 0.86", "O 109 (In2Zn) 3.49 3.44 -2.16 -2.01 -2.38 0.39", "In 17 (6 O) 3.56 96 205 203 217 0.80", "Zn 49 (4 O) 3.60 -20.5 -19.6 -19.8 -20.4 0.78", "O 127 (InGaZn2) 3.60 -1.76 1.81 -1.72 1.88 0.96", "O 159 (In2Ga) 3.66 4.27 5.36 5.05 5.56 0.39", "In 27 (5 O) 3.68 -304 -382 -379 -407 0.15", "In 25 (6 O) 3.72 147 176 176 188 0.72", "Zn 67 (4 O) 3.78 19.4 -19.4 -19.7 -20.2 0.84", "In 19 (6 O, was 5 O) 3.91 160 182 182 192 0.86"]}, "run_times": ["r²SCAN ground state, with core levels and field gradients, in VASP, 2 runs (161 atoms): 615 to 686 s each on 16 vCPUs (AMD EPYC).", "LAK ground state, with core levels and field gradients, in VASP (161 atoms): 723 s on 16 vCPUs (Intel Xeon).", "HSE06 ground state, with core levels and field gradients, in VASP (161 atoms): 2,064 s on 16 vCPUs (AMD EPYC)."]}